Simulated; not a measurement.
{"conductor": "Pt (fcc)", "space_group": "Fm-3m (225)", "shape": "a free-standing wire along [100]", "atoms_in_the_bare_cut's_repeat": "Pt45", "nominal_diameter_nm_at_PBEsol's_lattice": 1.48, "series": ["The wires of Pt (fcc) along [100]"], "about": "The ballistic conductance counts the channels that are open along the current, with the atoms at rest. It's the most that this perfect periodic structure could pass, with ideal contacts, and isn't a resistivity: a real line conducts far less once it's longer than a mean free path, and roughness can scatter its surface's states most.", "method": "Plane-wave PAW DFT in VASP, in PBEsol, r²SCAN, RPBE and PBEsol+SOC, at 450 eV, with the datasets Pt, about 11 Å of vacuum and no dipole correction. The structure is PBEsol's, and in r²SCAN and RPBE it's scaled evenly to that method's own bulk volume, without being relaxed again. PBEsol+SOC adds spin–orbit coupling to PBEsol's converged potential, without further self-consistency. The self-consistent run, which gives the work function, has a Gaussian smearing of 0.06 eV, and k-points that span 60 Å or more. In its fixed potential we took the bands and their slopes at 51 k-points in PBEsol, on a mesh that is 3 times as fine near the Fermi level. Our own script then continued each level linearly across its cell of that mesh, found the chemical potential at 300 K, and averaged the number of open channels over the electrons' energies. The bulk's values are calculated likewise, along the same direction. The nominal diameter and cross-section are those of a cylinder that holds the conductor's atoms at the bulk's mean volume for an atom. The excess energy is at 0 K, over as much of the bulk crystal as its atoms make. 1 fΩ m² is 10⁻¹⁵ Ω m², and one quantum is 77.5 µS.", "structure_found_by": "Of the round cuts of about this diameter through the crystal, we took the one that breaks the fewest bonds for its girth, by a count of bonds and not by DFT. It keeps PBEsol's bulk lattice along its axis, in the shortest repeat. PBEsol relaxed all its atoms, both as cut and from a shaken start with no symmetry. The shaken one ended no lower, to within 12 meV, so PBEsol then relaxed the other. Longer repeats and other packings weren't searched, so it needn't be the lowest form, and a real wire might reconstruct or break up. PBEsol's relaxation has 0.1 eV of smearing, and k-points that span 40 Å or more. With those it also tried a start with parallel moments and one with mixed signs. No moment of 0.1 μB stayed that lowers the cell by 3 meV, so the final runs start with no spin.", "tests": "Our sums gave free electrons' exact conductance within 1% in one, two and three dimensions, but they can miscount at a node or a small gap, usually upwards, unless the mesh there is very fine. Several metals' bulk conductances are within about 1% of those that a second code, our DFT code, gave by another method, and CoSi's and CuAl2's within 3%. A finer mesh moved most tested bulks' by at most about 1%. In six wires, of Cu, Ru, Mo, NiAl, CoSi and NbAs, a cutoff of 600 eV, 5 Å more vacuum or denser k-points in the self-consistent run moved r²SCAN's conductance by at most 1.3%, its excess energy by 0.2% and its work function by 0.09 eV (2%). Two other settings matter more. ", "lab_check": "The conductance hasn't been checked against measurements. The work functions missed our check, on 24 clean faces of ten elements, in films of 1.5 nm or more, against Derry, Kern and Worth's recommended values (as arXiv:1902.07811 quotes them). On average r²SCAN's were 0.28 eV (5.9%) off, PBEsol's 0.20 eV (4.2%) and RPBE's 0.41 eV (8.7%), mostly too low, where our mark was 5%. Their changes between faces were 38 to 43% off, against a mark of 35%, though about 89% had the right sign.", "results": {"PBEsol": {"ballistic_conductance_along": {"[100]": {"in_quanta_of_2e2_over_h": 21.9, "per_area_of_the_cross_section_per_fOhm_m2": 0.983, "the_bulk's_per_fOhm_m2": 2.19, "over_the_bulk's": 0.45, "quanta_with_the_chemical_potential_shifted_by_eV": {"-0.2": 20.7, "-0.1": 20.6, "+0.1": 21.5, "+0.2": 22.0}, "conductivity_over_the_bulk's_if_all_states_had_one_lifetime": 0.182}}, "density_of_states_at_the_chemical_potential_per_eV_and_atom_of_the_conductor": 2.46, "the_bulk's_density_of_states": 2.0, "work_function_eV": 5.37, "excess_energy_eV_per_atom": 0.621, "excess_energy_per_nominal_surface_J_m2": 2.45}, "r²SCAN": {"lengths_scaled_by": 1.0068, "ballistic_conductance_along": {"[100]": {"in_quanta_of_2e2_over_h": 20.9, "per_area_of_the_cross_section_per_fOhm_m2": 0.926, "the_bulk's_per_fOhm_m2": 2.07, "over_the_bulk's": 0.448, "quanta_with_the_chemical_potential_shifted_by_eV": {"-0.2": 19.9, "-0.1": 21.0, "+0.1": 20.4, "+0.2": 22.8}, "conductivity_over_the_bulk's_if_all_states_had_one_lifetime": 0.2}}, "density_of_states_at_the_chemical_potential_per_eV_and_atom_of_the_conductor": 2.21, "the_bulk's_density_of_states": 1.97, "work_function_eV": 5.27, "excess_energy_eV_per_atom": 0.573, "excess_energy_per_nominal_surface_J_m2": 2.23}, "RPBE": {"lengths_scaled_by": 1.0189, "ballistic_conductance_along": {"[100]": {"in_quanta_of_2e2_over_h": 21.7, "per_area_of_the_cross_section_per_fOhm_m2": 0.939, "the_bulk's_per_fOhm_m2": 2.06, "over_the_bulk's": 0.456, "quanta_with_the_chemical_potential_shifted_by_eV": {"-0.2": 20.9, "-0.1": 20.6, "+0.1": 20.8, "+0.2": 21.6}, "conductivity_over_the_bulk's_if_all_states_had_one_lifetime": 0.189}}, "density_of_states_at_the_chemical_potential_per_eV_and_atom_of_the_conductor": 2.53, "the_bulk's_density_of_states": 2.21, "work_function_eV": 5.12, "excess_energy_eV_per_atom": 0.457, "excess_energy_per_nominal_surface_J_m2": 1.74}, "PBEsol+SOC": {"ballistic_conductance_along": {"[100]": {"in_quanta_of_2e2_over_h": 16.3, "per_area_of_the_cross_section_per_fOhm_m2": 0.73, "the_bulk's_per_fOhm_m2": 1.76, "over_the_bulk's": 0.414, "quanta_with_the_chemical_potential_shifted_by_eV": {"-0.2": 16.1, "-0.1": 14.7, "+0.1": 14.8, "+0.2": 16.1}, "conductivity_over_the_bulk's_if_all_states_had_one_lifetime": 0.138}}, "density_of_states_at_the_chemical_potential_per_eV_and_atom_of_the_conductor": 1.88, "the_bulk's_density_of_states": 1.74}}, "agreement_on_the_conductance_per_area": {"[100]": {"range_across_methods_as_percent_of_their_mean": 28, "it_is": "below the bulk's in every method"}}, "inside_the_wire": {"about": "In PBEsol. The shares of the conductance along [100] weigh each state by its projections on the atoms' spheres, which favour d orbitals.", "a_bond_joins_atoms_of_the_ideal_cut_within_A": 3.32, "percent_of_the_bulk's_bonds_lost": 19, "mean_change_in_a_bond's_length_percent": -1.1, "widest_distance_across_between_nuclei_A": 13.7, "percent_of_atoms_that_lost_a_bond": 53, "percent_of_the_conductance_on_those": 52}, "structure_in_PBEsol": {"repeat_A": [[3.9171, 0.0, 0.0]], "currents'_directions": {"[100]": [1.0, 0.0, 0.0]}, "atoms_A": [["Pt", 0.0, 6.275, 10.869], ["Pt", 1.959, 7.652, 9.491], ["Pt", 1.959, 4.898, 12.246], ["Pt", 1.959, 7.652, 12.246], ["Pt", 1.959, 4.898, 9.491], ["Pt", 0.0, 9.03, 10.869], ["Pt", 0.0, 3.52, 10.869], ["Pt", 0.0, 6.275, 8.113], ["Pt", 0.0, 6.275, 13.624], ["Pt", 0.0, 9.011, 8.132], ["Pt", 0.0, 3.539, 13.605], ["Pt", 0.0, 9.011, 13.605], ["Pt", 0.0, 3.539, 8.132], ["Pt", 1.959, 10.37, 9.521], ["Pt", 1.959, 10.37, 12.216], ["Pt", 1.959, 2.18, 9.521], ["Pt", 1.959, 2.18, 12.216], ["Pt", 1.959, 7.622, 6.773], ["Pt", 1.959, 4.928, 6.773], ["Pt", 1.959, 7.622, 14.964], ["Pt", 1.959, 4.928, 14.964], ["Pt", 0.0, 11.934, 10.869], ["Pt", 0.0, 0.616, 10.869], ["Pt", 0.0, 6.275, 5.21], ["Pt", 0.0, 6.275, 16.528], ["Pt", 1.959, 10.355, 6.789], ["Pt", 1.959, 2.195, 14.948], ["Pt", 1.959, 10.355, 14.948], ["Pt", 1.959, 2.195, 6.789], ["Pt", 0.0, 11.717, 8.11], ["Pt", 0.0, 0.833, 13.627], ["Pt", 0.0, 9.034, 5.427], ["Pt", 0.0, 11.717, 13.627], ["Pt", 0.0, 0.833, 8.11], ["Pt", 0.0, 3.516, 16.31], ["Pt", 0.0, 3.516, 5.427], ["Pt", 0.0, 9.034, 16.31], ["Pt", 1.959, 12.973, 9.433], ["Pt", 1.959, 12.973, 12.304], ["Pt", 1.959, -0.423, 12.304], ["Pt", 1.959, -0.423, 9.433], ["Pt", 1.959, 7.711, 4.171], ["Pt", 1.959, 4.839, 17.566], ["Pt", 1.959, 4.839, 4.171], ["Pt", 1.959, 7.711, 17.566]]}, "run_times": ["PBEsol relaxation of a bulk crystal, in VASP, 2 runs (1 atoms): 8 to 11 s each on 16 vCPUs (AMD EPYC).", "PBEsol bands of a bulk crystal, in VASP (1 atoms): 111 s on 16 vCPUs (AMD EPYC).", "r²SCAN relaxation of a bulk crystal, in VASP, 2 runs (1 atoms): 14 to 28 s each on 16 vCPUs (AMD EPYC).", "r²SCAN bands of a bulk crystal, in VASP (1 atoms): 319 s on 16 vCPUs (AMD EPYC).", "RPBE relaxation of a bulk crystal, in VASP, 2 runs (1 atoms): 6 to 22 s each on 16 vCPUs (AMD EPYC).", "RPBE bands of a bulk crystal, in VASP (1 atoms): 39 s on 16 vCPUs (AMD EPYC).", "PBEsol bands with spin–orbit coupling of a bulk crystal, in VASP (1 atoms): 564 s on 16 vCPUs (AMD EPYC).", "PBEsol relaxation of a wire, in VASP, 3 runs (45 atoms): 1,374 to 1,843 s each on 32 vCPUs (AMD EPYC, Intel Xeon).", "PBEsol single point of a wire, in VASP, 2 runs (45 atoms): 3,065 to 3,290 s each on 32 vCPUs (Intel Xeon).", "PBEsol bands of a wire, in VASP (45 atoms): 3,876 s on 32 vCPUs (Intel Xeon).", "PBEsol single point of a bulk crystal, in VASP (1 atoms): 16 s on 16 vCPUs (Intel Xeon).", "r²SCAN bands of a wire, in VASP (45 atoms): 7,751 s on 32 vCPUs (AMD EPYC).", "r²SCAN single point of a bulk crystal, in VASP (1 atoms): 41 s on 16 vCPUs (AMD EPYC).", "RPBE bands of a wire, in VASP (45 atoms): 5,698 s on 32 vCPUs (AMD EPYC).", "RPBE single point of a bulk crystal, in VASP (1 atoms): 17 s on 16 vCPUs (Intel Xeon).", "PBEsol bands with spin–orbit coupling of a wire, in VASP (45 atoms): 17,717 s on 32 vCPUs (Intel Xeon)."]}